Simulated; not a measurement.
{"formula": "AgInO2", "space_group": "P6_3/mmc", "property": "refractive index and optical absorption", "method": {"name": "r²SCAN by independent particles, moved to HSE06's gap, without excitons, local fields, phonons or spin–orbit coupling", "program": "dft", "known_error": "In our tests on 54 crystals with direct gaps over 1.2 eV, it missed the refractive index measured below the gap by 3% on average, while Abbe numbers were about a quarter too high, and absorption near the edge was often only half the measured."}, "notes": ["The onsets share the error of HSE06's gap. In our tests on 80 compounds of Cu or Ag, HSE06 missed the measured gap by 0.35 eV on average, and was usually too narrow.", "The remaining notes are on the crystal's structure and ground state.", "r²SCAN puts Cu's and Ag's filled d levels too high, so such a compound's gap is typically 0.8 to 1.5 eV too narrow, and can close."], "caution": "Some of these results are doubtful; see the notes after them.", "values": {"refractive_index_at_long_wavelengths": 2.15, "electronic_permittivity": 4.61, "refractive_index_at_589_nm": 2.23, "refractive_index_at_589_nm_by_polarisation": {"across c": 2.26, "along c": 2.17}, "birefringence_at_long_wavelengths": 0.076, "birefringence_at_589_nm": 0.1, "abbe_number": null, "onset_of_direct_absorption_at_1_per_μm_eV": 3.5, "onset_above_band_gap_eV": 1.85, "onset_of_direct_absorption_at_10_per_μm_eV": 4.45, "direct_absorption_at_589_nm_per_μm": 0, "efficiency_of_an_ideal_solar_cell_0.5_μm_thick_by_direct_absorption_percent": 1.3}, "structure": {"cell": {"a": 3.284, "c": 12.634}, "sites": [["Ag", "2c", "1/3", "2/3", 0.25], ["In", "2a", 0, 0, 0], ["O", "4f", "1/3", "2/3", 0.085]], "relaxed_in": "r²SCAN", "starting_structure": "a calculated one from the Open Quantum Materials Database"}, "ground_state": {"method": "r²SCAN", "program": "dft", "energy_above_hull_meV_per_atom": 0, "magnetic_order": "none"}, "notes_on_the_results": {"notes": ["Every transition is moved up by 1.02 eV, which makes the least direct gap 2.52 eV, as in HSE06. The band gap in HSE06 is 1.65 eV, and without phonons nothing is absorbed between the two.", "The transition across r²SCAN's least direct gap, at Γ, is forbidden or nearly so: its Kane energy 2|p|²/m is under 0.01 eV. The first transition at that point whose mean Kane energy is 1 eV or more lies 1.39 eV higher.", "Direct absorption that is under 1 per μm, but can still matter in a thick piece, begins at the least direct gap of 2.52 eV.", "Some polarisation reaches 1 per μm at 3.40 eV, and at 4.14 eV all of them do, a spread of 0.74 eV. By axis, it is first reached at 3.40 eV across c and 4.14 eV along c.", "Up to 10 eV, the mean ε₂, smoothed, has a peak of 10 at 5.4 eV.", "The mean index rises by 0.0707 from 656 to 486 nm, for an Abbe number of 17.4, which doesn't count, since the crystal absorbs at or near those wavelengths.", "Sunlight (AM1.5G) offers 24.1 mA/cm² above the band gap of 1.65 eV, of which a film 500 nm thick on a mirror, with no reflection at its front, absorbs 1.1. With only the radiative loss of a perfect absorber with that gap, a film's efficiency would be 1.3%. That counts only direct absorption. With so indirect a gap a real film also absorbs with a phonon's help, as silicon does, and could be far more efficient."]}, "run_times": {"this_property": ["HSE06 single point with band energies (8 atoms, 192 k-points, bands at 3 k-points): 50 s on 16 vCPUs (AMD EPYC).", "r²SCAN single point with independent-particle optics, 2 runs (8 atoms, 363 k-points): 6 s (1 k-point for the optics, 13 empty bands) and 2.5 min (26 empty bands) on 4 vCPUs (AMD EPYC).", "Together these used 24 vCPU-minutes."]}}